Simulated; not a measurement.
{"formula": "Ba2AuGa3Ge4", "space_group": "P-4m2", "property": "Bader charges", "method": {"name": "r²SCAN, with Bader's analysis of the density", "program": "our DFT code", "known_error": "In our tests on over 100 crystals, our DFT code's and VASP's mean charges of an element differed by 0.01 e in the median, and by about 0.3 e at most, in perchlorates, where our DFT code's match a calculation with all the electrons."}, "notes": ["Sites are numbered by element in the order of the structure's list, and are given only where an element's atoms differ by 0.05 e or more.", "A Bader charge is not an oxidation state: in a salt it's usually smaller, and in an alloy it also counts how the atoms share the space.", "Our own script averages the atoms' charges, and gives any maximum of the density on a bond between two like atoms of a non-metal or metalloid to those atoms.", "Electrons between the atoms, as in an electride, count as an atom's unless the density has a maximum there.", "The values leave out spin–orbit coupling."], "structure": {"cell": {"a": 4.709, "c": 10.28}, "sites": [["Ba", "2g", 0, 0.5, 0.2478], ["Au", "1a", 0, 0, 0], ["Ga", "1b", 0.5, 0.5, 0], ["Ga", "2g", 0, 0.5, 0.6226], ["Ge", "1c", 0.5, 0.5, 0.5], ["Ge", "1d", 0, 0, 0.5], ["Ge", "2g", 0, 0.5, 0.8737]], "relaxed_in": "r²SCAN", "starting_structure": "a calculated one from the Alexandria database"}, "values": {"mean_charges_e": {"Ba": 1.28, "Au": -0.78, "Ga": 0.04, "Ge": -0.47}, "charges_of_unlike_sites_e": {"Ga1": 0.1, "Ga2": 0.01, "Ge1": -0.55, "Ge2": -0.54, "Ge3": -0.41}, "mean_basin_volumes_Å3": {"Ba": 25.7, "Au": 25.2, "Ga": 19.3, "Ge": 23.3}}, "ground_state": {"method": "r²SCAN", "program": "our DFT code", "energy_above_hull_meV_per_atom": 71, "magnetic_order": "none"}, "run_times": {"this_property": ["Our DFT code, r²SCAN single point with Bader charges (10 atoms, 384 k-points): 27 s on 4 vCPUs (AMD EPYC)."]}}